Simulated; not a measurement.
{"formula": "Nb2NiSe4", "space_group": "C2/m", "property": "orbital make-up of the electronic states", "method": {"name": "r²SCAN, with Löwdin's projections of the states", "program": "our DFT code", "known_error": "In our tests on 61 crystals, our DFT code and VASP agreed within 0.05 eV on a centre and 1 point on a share nine times in ten, but another choice of orbitals often changes a share by 10 to 60% of itself, and typically moves a centre by 0.1 eV, or by 0.3 for an early metal's d and 0.7 for a metal's p."}, "notes": ["Our DFT code projects the states on free atoms' orbitals, made orthogonal by Löwdin's method, and our own script averages over energy, so counts and shares are approximate.", "A shell's centre is the mean energy of the middle 80% of its filled states, over all its element's atoms, and its marks are the means around their 10% and 90% points. Its count includes its share of the bonds, so a formally empty shell has one too.", "Energies are from the Fermi level, and states are counted down to −12 eV, or −17 for Nb 4d and Se 4p. A shell may have gaps between its marks, so its centre is a mean and needn't be a level. Weight in a distant band can pull a mark far out, and the centre too.", "Densities of states are of both spins, and are converged to about 5%, except beside narrow peaks and in dips. Those at the Fermi level are averaged over about 0.1 eV, so beside a steep edge they take in its tail.", "The rest of the states lies in shells that aren't named, such as most elements' outer s, or in no orbital, as between the atoms. Most metals' empty p shells aren't projected on, so their neighbours' counts and shares take in part of that weight.", "These states are calculated without spin–orbit coupling, which would split Se 4p.", "The remaining notes are on the crystal's structure and ground state.", "Without a U, r²SCAN can turn an insulating sulfide or selenide with moments into a metal, as r²SCAN did GaV₄S₈ in our tests, though most such metals had no gap in HSE06 either.", "r²SCAN can give a metal moments that are too large, or that the real one lacks, and can choose the wrong order."], "caution": "The crystal's structure or ground state is in some doubt; see the notes after the results.", "structure": {"cell": {"a": 13.549, "b": 3.533, "c": 6.336, "beta": 117.22}, "sites": [["Ni", "2a", 0, 0, 0], ["Nb", "4i", 0.255, 0, 0.315], ["Se", "4i", 0.1006, 0, 0.4436], ["Se", "4i", 0.3665, 0, 0.0263]], "relaxed_in": "r²SCAN", "starting_structure": "a calculated one from the Alexandria database"}, "values": {"filled_shells": {"Ni 3d": {"electrons_per_atom": 8.6, "centre_eV": -2.5, "lower_mark_eV": -4.4, "upper_mark_eV": -1.2}, "Nb 4d": {"electrons_per_atom": 4.2, "centre_eV": -2.72, "lower_mark_eV": null, "upper_mark_eV": -0.4}, "Se 4p": {"electrons_per_atom": 4.4, "centre_eV": -3.79, "lower_mark_eV": -5.8, "upper_mark_eV": -1.5}}, "states_at_the_fermi_level_per_eV_per_atom": 0.47, "mean_states_per_eV_per_atom_in_ranges_from_the_fermi_level": {"−1.5 to 0 eV": 0.58, "−0.3 to 0 eV": 0.55, "0 to 0.3 eV": 0.39, "0 to 1.5 eV": 0.38}, "shares_at_the_fermi_level_percent": {"Nb 4d": 63, "Se 4p": 18, "Ni 3d": 16, "the rest": 3}, "states_at_the_fermi_level_per_eV_per_atom_of_its_element": {"Ni 3d": 0.52, "Nb 4d": 1.04, "Se 4p": 0.15}}, "ground_state": {"method": "r²SCAN", "program": "our DFT code", "energy_above_hull_meV_per_atom": 67, "magnetic_order": "antiferromagnetic"}, "notes_on_the_results": {"notes": ["Part of Nb 4d lies far down, among the s bands, which pull its lower mark down to −8.0 eV, so that isn't given as a value.", "Within 1.5 eV of the Fermi level the density of states, per eV and atom and averaged over about 0.1 eV, is highest (0.65) at the lower end of that range. Within 1.5 eV of the Fermi level it is lowest (0.23) at +1.10 eV.", "The remaining notes are on the crystal's structure and ground state.", "In its magnetic order, a distortion strains the crystal by up to 0.5% and shifts atoms by up to 0.03 Å, which is averaged out in the structure that is given."]}, "run_times": {"this_property": ["Our DFT code, r²SCAN single point with density of states (14 atoms, 252 k-points, 1,320-point k-mesh for the density of states, spin-polarised): 2.9 min on 16 vCPUs (AMD EPYC)."]}}